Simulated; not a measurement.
{"formula": "Sr2AgIn6", "space_group": "C2/m", "property": "optical response and colour of a metal", "method": {"name": "r²SCAN", "program": "dft", "known_error": "In our tests on 21 metals, its reflectance near 633 nm missed the measured one by 4 percentage points in the median, but by 19 to 28 in copper, TiN and AuAl₂, and in an earlier test by 38 in VN."}, "notes": ["The spectrum is that of independent particles, without local fields or spin–orbit coupling. The free electrons' damping isn't calculated, but taken as 0.1 eV. The transitions between bands are smeared by 0.1 eV, and their lifetimes, which would smooth peaks and dips, are left out.", "A reflectance is a flat surface's at normal incidence, and the colour is that of its mirror reflection in daylight. They and ε are means over polarisations. The film is free-standing and has that mean ε, and the sunlight is AM1.5G. The sphere is far smaller than the wavelength, and a value for a range is a mean over photon energy.", "The lowest plasmon is taken as the first energy at which ε₁ rises through zero with an ε₂ under 2, or under 5 if that zero is sharp. The strongest peak of energy loss can lie far higher. Over 8 eV ε₁ often grazes zero, so the plasmon can be many eV wide, and another zero could have counted. Its energy hasn't been tested against measurement."], "caution": "The crystal's structure or ground state is in some doubt; see the notes after the results.", "values": {"unscreened_plasma_energy_of_free_electrons_eV": 4.91, "least_unscreened_plasma_energy_over_polarisations_eV": 4.29, "polarisation_of_plasmon_and_onset": "in the direction in which the crystal conducts best", "lowest_plasmon_eV": 11.02, "interband_onset_eV": null, "reflectance_percent": {"450 nm": 67, "550 nm": 65, "633 nm": 66, "650 nm": 67}, "permittivity_at_633_nm": {"ε1": -11, "ε2": 19}, "interband_ε2": {"0.5 eV": 77, "0.75 eV": 57, "1 eV": 40, "1.25 eV": 35, "1.5 eV": 31, "2 eV": 19, "3 eV": 11, "5 eV": 3.1}, "plasmonic_quality_−ε1/ε2_at_633_nm": 0.59, "colour_CIELAB": {"L*": 85, "a*": 1, "b*": -1, "C*": 2}, "sunlight_absorbed_by_an_opaque_piece_percent": 31, "daylight_through_a_10_nm_film_percent": 22, "width_of_hyperbolic_range_eV": 0.0, "absorption_of_a_small_sphere_in_water_um2_per_um3": {"400 to 700 nm": 13, "700 to 1350 nm": 4.1}, "mean_interband_ε2_from_800_to_2500_nm": 46}, "structure": {"cell": {"a": 11.487, "b": 6.594, "c": 6.812, "beta": 106.58}, "sites": [["Sr", "4i", 0.3527, 0, 0.1498], ["Ag", "2a", 0, 0, 0], ["In", "4i", 0.1185, 0, 0.6858], ["In", "8j", 0.1331, 0.2694, 0.3265]], "relaxed_in": "r²SCAN", "starting_structure": "a calculated one from the Alexandria database"}, "ground_state": {"method": "r²SCAN", "program": "dft", "energy_above_hull_meV_per_atom": 65, "magnetic_order": "none"}, "notes_on_the_results": {"notes": ["The free electrons' plasma energy is 4.91 eV (5.3 along b, 5.1 along a and 4.3 perpendicular to the ab plane). The plasmon is given for light polarised in the direction in which the crystal conducts best. With the transitions between bands, the lowest plasmon lies at 11.02 eV, where that polarisation's ε₁ rises through zero and ε₂, with the free electrons' part, is 0.34.", "For light polarised in the direction in which the crystal conducts best, the ε₂ of the transitions between bands is already over 1 at 0.3 eV, the lowest energy that is looked at, so no onset is given. A clear window, in which it stays under 1 just above the plasmon, is looked for only where the plasmon lies under 5 eV.", "At 633 nm, by axis, ε is −17 + 21i along a, −17 + 19i along b and −0.08 + 18i perpendicular to the ab plane. Depending on the polarisation, the reflectance runs from 53 to 73%, a contrast of 20 points.", "The absorption of a small sphere of it in water has no strong, clear peak between 0.5 and 5 eV, but rises to 171 μm² per μm³ by 5 eV. The sphere's plasmon needs ε₁ near −3.5 and a small ε₂.", "From 1.97 eV to 2.19 eV, ε₁ is negative for one polarisation and positive for another. But to count as hyperbolic it has to be larger in size than ε₂ in both, and no such range is 0.05 eV wide. Within that stretch it comes nearest at 2.08 eV, where ε is −15 + 17i along b and 0.76 + 20i nearly perpendicular to the ab plane.", "The remaining notes are on the crystal's structure and ground state.", "Another structure of this formula, one from Alexandria in space group P-3m1, lies 21 meV per atom below the crystal."]}, "run_times": {"this_property": ["r²SCAN single point with independent-particle optics (9 atoms, 288 k-points, 144-point k-mesh for the optics, 138 bands, k·p interpolation between the k-points): 64 s on 16 vCPUs (Intel Xeon)."]}}